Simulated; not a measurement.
{"formula": "Li4TmY3Te8", "space_group": "R-3m", "property": "refractive index and optical absorption", "method": {"name": "r²SCAN+rVV10 by independent particles, moved to HSE06's gap, without excitons, local fields, phonons or spin–orbit coupling", "program": "our DFT code", "known_error": "We have no test with 4f electrons held in the core, and in our tests on 54 other crystals with direct gaps over 1.2 eV, it missed the refractive index measured below the gap by 3% on average."}, "notes": ["If p, d or f levels of Te form a band edge, spin–orbit coupling mixes them, which can brighten a weak or forbidden transition, though not one that parity forbids. The 4f electrons of Tm are held in the core, so every transition from or to them is missing, and the real crystal can absorb light below these onsets.", "The onsets share the error of HSE06's gap. In our tests on six semiconductors with 4f electrons in the core, HSE06's gap was narrower than the measured one, mostly an edge of absorption, by 0.35 eV on average and by up to 0.6.", "The remaining notes are on the crystal's structure and ground state.", "Tm is calculated as trivalent, with its 4f electrons held in the core, so their moment and levels are left out. Its PAW file is pslibrary's, regenerated with an added f projector that was set by agreement with VASP.", "Tm's empty 4f level may really lie below the conduction band, and narrow the gap.", "The gap in r²SCAN+rVV10 is typically 20 to 30% too narrow, by our tests.", "With spin–orbit coupling a gap in r²SCAN+rVV10 is usually too narrow, so it needn't be nearer the real one than the gap without.", "The ground state's values with spin–orbit coupling are our DFT code's without it, plus the changes that VASP finds in r²SCAN, since our DFT code can't add it with our PAW files that hold 4f electrons in the core."], "caution": "Some of these results are doubtful; see the notes after them.", "values": {"refractive_index_at_long_wavelengths": 2.75, "electronic_permittivity": 7.55, "refractive_index_at_589_nm": 3.12, "refractive_index_at_589_nm_by_polarisation": {"across c": 3.19, "along c": 2.95}, "birefringence_at_long_wavelengths": 0.122, "birefringence_at_589_nm": 0.242, "abbe_number": null, "onset_of_direct_absorption_at_1_per_μm_eV": 2.8, "onset_above_band_gap_eV": 1.21, "onset_of_direct_absorption_at_10_per_μm_eV": 2.91, "direct_absorption_at_589_nm_per_μm": 0.02, "efficiency_of_an_ideal_solar_cell_0.5_μm_thick_by_direct_absorption_percent": 4.2}, "structure": {"cell": {"a": 8.623, "c": 21.05}, "sites": [["Li", "3a", 0, 0, 0], ["Li", "9e", 0.5, 0, 0], ["Tm", "3b", 0, 0, 0.5], ["Y", "9d", 0.5, 0, 0.5], ["Te", "6c", 0, 0, 0.2519], ["Te", "18h", 0.1651, 0.8349, 0.5846]], "relaxed_in": "r²SCAN+rVV10", "starting_structure": "a calculated one from the Alexandria database"}, "ground_state": {"method": "r²SCAN+rVV10", "program": "our DFT code", "energy_above_hull_meV_per_atom": 1, "magnetic_order_without_4f_moments": "none"}, "notes_on_the_results": {"notes": ["Every transition is moved up by 0.33 eV, which makes the least direct gap 1.59 eV, as in HSE06. That is also its band gap. The calculated cell is nearly 4 copies of a smaller one, whose bands it folds together, so the least direct gap here may be an indirect gap of that smaller cell.", "The transition across r²SCAN+rVV10's least direct gap, at Γ in this cell's folded zone, is forbidden or nearly so: its Kane energy 2|p|²/m is under 0.01 eV. The first transition at that point whose mean Kane energy is 1 eV or more lies 1.22 eV higher.", "Direct absorption that is under 1 per μm, but can still matter in a thick piece, begins at the least direct gap of 1.59 eV.", "The polarisations' onsets lie close together: their spread, from where one reaches 1 per μm to where all do, is 0.03 eV.", "Up to 9 eV, the mean ε₂, smoothed by 0.1 eV, has peaks of 17 at 3.1 eV and 12 at 5.6 eV.", "Light of 589 nm lies above the direct gap, so the index there is the real part of a complex one, which we haven't tested and which can change fast with the wavelength. The mean index rises by 0.4666 from 656 to 486 nm, for an Abbe number of 4.5, which doesn't count, since the crystal absorbs at or near those wavelengths.", "Sunlight (AM1.5G) offers 25.8 mA/cm² above the band gap of 1.59 eV, of which a film 500 nm thick on a mirror, with no reflection at its front, absorbs 3.7. With only the radiative loss of a perfect absorber with that gap, a film's efficiency would be 4.2%.", "Spin–orbit coupling, which is left out, narrows the band gap by an estimated 0.29 eV, and may move the onsets by as much. The absorption at 589 nm could then be much stronger.", "The remaining notes are on the crystal's structure and ground state.", "The ground state's band edges weren't searched for again with spin–orbit coupling, so its gap with that may be too wide."]}, "run_times": {"this_property": ["Our DFT code, HSE06 single point (16 atoms, 50 k-points): 1.8 min on 16 vCPUs (Intel Xeon).", "Our DFT code, r²SCAN+rVV10 single point with independent-particle optics (16 atoms, 50 k-points, 193 bands, k·p interpolation between the k-points): 3.0 min on 4 vCPUs (Intel Xeon).", "Our DFT code, r²SCAN+rVV10 single point with independent-particle optics (16 atoms, 50 k-points, 1 k-point for the optics, 45 empty bands): 55 s on 4 vCPUs (Intel Xeon).", "Together these used 44 vCPU-minutes."]}}